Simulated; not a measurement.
{"formula": "Bi5Nb3O15", "space_group": "Pnc2", "property": "surface energy and band edges", "of": {"face": "(4 1 1)", "terminations": ["half a plane of O, with O at 0.25 Å beneath it as cut", "half a plane of O, with O at 0.20 Å and 8 O at 0.45 Å beneath it as cut"]}, "method": {"name": "r²SCAN+rVV10 on a slab", "program": "dft"}, "notes": ["The cut leaves half of one plane on each side, and a face that ends in a whole plane can have very different values.", "The slab's two sides differ, so its energy and stress are their means, and any pair of numbers is in the order of the terminations.", "The slab is bare and stoichiometric. A learned potential (PET-OMat) chose its cut.", "The values leave out spin–orbit coupling.", "The remaining notes are on the crystal's structure and ground state.", "The gap in r²SCAN+rVV10 is typically 20 to 30% too narrow, by our tests."], "caution": "Some of these results are doubtful; see the notes after them.", "values": {"mean_surface_energy_J_per_m2": null, "ionisation_energy_eV": null, "electron_affinity_eV": null}, "structure": {"cell": {"a": 21.428, "b": 5.459, "c": 5.53}, "sites": [["Bi", "2a", 0, 0, 0], ["Bi", "4c", 0.257, 0.0097, 0.0581], ["Bi", "4c", 0.3765, 0.5206, 0.0155], ["Nb", "2b", 0.5, 0, 0.0751], ["Nb", "4c", 0.1093, 0.0004, 0.5808], ["O", "2a", 0, 0, 0.6177], ["O", "4c", 0.0904, 0.771, 0.8681], ["O", "4c", 0.0885, 0.2445, 0.853], ["O", "4c", 0.1919, 0.0082, 0.5864], ["O", "4c", 0.3063, 0.7496, 0.3251], ["O", "4c", 0.3084, 0.2444, 0.3134], ["O", "4c", 0.4117, 0.5922, 0.6356], ["O", "4c", 0.4804, 0.2458, 0.3635]], "relaxed_in": "r²SCAN+rVV10", "starting_structure": "a calculated one from the Materials Project", "slab": {"atoms": 276, "thickness_A": 18.9, "surface_cell": {"a": 7.77, "b": 26.47, "gamma": 90.4}}}, "ground_state": {"method": "r²SCAN+rVV10", "program": "dft", "energy_above_hull_meV_per_atom": 14, "magnetic_order": "none"}, "notes_on_the_results": {"notes": ["As cut, the slab has an electric field inside, from a polar cut or from charge that passes between its sides, and it wasn't relaxed. Another termination of this face needn't have one. Such a field tilts a slab's levels, and makes its energy depend on its thickness. So its figures are unreliable, and none is given as a value.", "The cut breaks 6.3 Bi–O (2.19 to 2.67 Å) and 4.4 Nb–O (1.93 to 2.35 Å) bonds per nm², besides 3.9 Bi–O (2.79 to 2.98 Å) contacts, for the two new faces together."], "on_the_method": {"known_error": "None applies, since it gives no value."}}, "run_times": {"this_property": ["The learned potential PET-OMat, first guess at the structure, which DFT may not use (46 atoms): 10 s on 4 vCPUs (AMD EPYC).", "The learned potential PET-OMat, screening and relaxations of candidate slabs, 6 runs: from 11 s (at most 128 atoms) to 16 min (at most 200 atoms, 10 faces) on 16 vCPUs, summing to 38 min.", "r²SCAN+rVV10 single point, 19 runs: from 16 s (46 atoms, 20 k-points) to 11 min (138 atoms, 30 k-points, cell with vacuum) on 16 vCPUs (AMD EPYC), summing to 53 min.", "r²SCAN+rVV10 single point, 2 runs (276 atoms, 21 k-points, cell with vacuum): 28 to 32 min each on 32 vCPUs (Intel Xeon).", "r²SCAN+rVV10 relaxation in a fixed cell, 4 runs (cell with vacuum): from 63 s (92 atoms, 3 k-points, 9 steps) to 6.3 min (184 atoms, 6 k-points, 12 steps) on 16 vCPUs, summing to 12 min.", "r²SCAN+rVV10 single point with band energies, 4 runs: from 14 s (46 atoms, 18 k-points, bands at 1 k-point) to 7.4 min (184 atoms, 8 k-points, bands at 22 k-points, cell with vacuum) on 16 vCPUs (AMD EPYC), summing to 11 min.", "HSE06 single point with band energies (46 atoms, 18 k-points, bands at 2 k-points): 99 s on 32 vCPUs (Intel Xeon).", "HSE06 single point (92 atoms, 6 k-points, cell with vacuum): 42 min on 32 vCPUs (AMD EPYC).", "HSE06 single point (92 atoms, 3 k-points, cell with vacuum): 71 min on 16 vCPUs (AMD EPYC).", "Together these used 105 vCPU-hours.", "These runs were for 6 cuts of its faces together."]}}